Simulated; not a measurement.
{"formula": "Ti3Pd5", "space_group": "Cmmm", "property": "relaxed structure and formation energy", "method": {"name": "r²SCAN", "program": "dft", "known_error": "On alloys and other crystals with few anions or none in our tests, it missed measured formation enthalpies by 0.05 eV per atom and volumes by 1.5% on average. Its competing phases and elements may have used any of our builds. Put on one zero, their energies agreed within 0.13 meV per atom in nine of ten, but about one magnetic run in fifty ended in another state."}, "notes": ["A learned potential took the relaxation's first steps, and DFT finished it. No distortion of lower symmetry was looked for, except any that an order of spins or orbitals brings, so the crystal may be unstable against one.", "The hull is built from a list of measured and predicted phases of these elements, in the same method. Most of those were relaxed by a learned potential and then loosely by DFT, which in a few left the potential's cell as it was.", "In our tests the cohesive energies of 22 transition metals missed by 0.4 eV per atom on average, and a compound carries its elements' errors in proportion.", "The states at the Fermi level are averaged over about 0.1 eV.", "A label such as Ti1 counts that element's sites, in the structure's order.", "The formation energy is relative to ω-Ti (lower in r²SCAN than its usual form) and fcc Pd (ferromagnetic in r²SCAN, unlike the real metal; the moments lower that metal by about 10 meV per Pd atom).", "r²SCAN can give a metal moments that are too large, or that the real one lacks, and can choose the wrong order."], "caution": "Some of these results are doubtful; see the notes after them.", "values": {"formation_energy_eV_per_atom": -0.578, "energy_above_hull_meV_per_atom": 52, "cohesive_energy_eV_per_atom": 4.9, "band_gap_eV": 0.0, "states_at_fermi_level_per_eV_per_atom": 0.74, "unenhanced_sommerfeld_coefficient_mJ_per_K2_per_mol_of_atoms": 1.74, "density_g_per_cm3": 9.26, "volume_Å3_per_atom": 15.14, "magnetic_order": "antiferromagnetic", "kind_of_order_is_decided_in_this_method": false, "net_moment_μB_per_formula_unit": 0.0, "dimensions_of_bonding": 3, "is_polar": false, "nearest_neighbours_Å": {"Ti–Pd": 2.68}, "neighbours": {"Ti1": "8 Pd (4 at 2.68 and 4 at 2.78 Å) and 4 Ti at 2.92 Å [cuboctahedron]", "Ti2": "10 Pd at 2.69 to 2.83 Å and 2 Ti at 2.92 Å [cuboctahedron]", "Pd1": "4 Ti at 2.69 Å and 8 Pd (4 at 2.78 and 4 at 2.82 Å) [cuboctahedron]", "Pd2": "6 Ti (4 at 2.76 and 2 at 2.78 Å) and 6 Pd (2 at 2.78 and 4 at 2.80 Å) [cuboctahedron]", "Pd3": "6 Ti (2 at 2.68, 2 at 2.74 and 2 at 2.83 Å) and 6 Pd (4 at 2.80 and 2 at 2.82 Å) [cuboctahedron]"}, "lowest_mixture_of_other_formulas": [{"formula": "Ti2Pd3", "space_group": "Cmcm", "share_of_atoms": 0.625, "formation_energy_eV_per_atom": -0.616, "structure_is_from": "the Materials Project"}, {"formula": "TiPd2", "space_group": "Immm", "share_of_atoms": 0.375, "formation_energy_eV_per_atom": -0.649, "structure_is_from": "the Materials Project"}], "energy_above_that_mixture_meV_per_atom": 50}, "structure": {"cell": {"a": 7.734, "b": 8.006, "c": 3.913}, "sites": [["Ti", "2a", 0, 0, 0], ["Ti", "4j", 0, 0.27, 0.5], ["Pd", "2b", 0.5, 0, 0], ["Pd", "4e", 0.25, 0.25, 0], ["Pd", "4h", 0.2368, 0, 0.5]], "relaxed_in": "r²SCAN", "before_relaxation": {"source": "a calculated one from the Alexandria database", "space_group": "Cmmm", "cell": {"a": 7.787, "b": 8.073, "c": 3.939}, "sites": [["Ti", "2a", 0, 0, 0], ["Ti", "4j", 0, 0.2705, 0.5], ["Pd", "2b", 0.5, 0, 0], ["Pd", "4e", 0.25, 0.25, 0], ["Pd", "4h", 0.2343, 0, 0.5]]}}, "notes_on_the_results": {"notes": ["The crystal lies 52 meV per atom above another structure of this formula, a measured one (COD 1522190) in space group P4/mmm. That structure has a formation energy of −0.630 eV per atom and 15.4 Å³ per atom, and is listed with 8 atoms in its primitive cell. On its own mesh of k-points, that structure's gap is zero in r²SCAN.", "The magnetic order is undecided, since the lowest states are too close to rank with confidence."]}, "run_times": {"relaxation_and_ground_state": ["The learned potential PET-MAD, first guess at the structure, which DFT may not use (8 atoms): 14 s on 4 vCPUs (AMD EPYC).", "r²SCAN single point, 8 runs (8 atoms): from 18 s (64 k-points, spin-polarised) to 34 s (350 k-points, spin-polarised, light settings) on 4 vCPUs (Intel Xeon), summing to 3.5 min.", "r²SCAN single point, 12 runs (spin-polarised): from 13 s to 40 s (both of those: 16 atoms, 192 k-points, light settings) on 16 vCPUs, summing to 5.0 min.", "r²SCAN relaxation (8 atoms, 300 k-points, spin-polarised, 5 steps): 16 s on 16 vCPUs (Intel Xeon).", "r²SCAN single point with band energies (16 atoms, 396 k-points, bands at 190 k-points, spin-polarised): 86 s on 16 vCPUs (Intel Xeon).", "Together these used 2.0 vCPU-hours."]}}